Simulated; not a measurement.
{"formula": "Zr3TaCo8", "space_group": "R3m", "property": "electric field gradients and quadrupole couplings", "method": {"name": "r²SCAN", "program": "dft", "known_error": "In our tests on 74 crystals, none a known magnet or with a U, 83 quadrupole couplings lay typically 10% from the measured ones, but small ones can be far off, and in four salts with nearly degenerate d orbitals Fe's Mössbauer splittings were mostly 1.6 to 3 times too large."}, "notes": ["The gradients are for atoms at rest. Vzz is the tensor's principal value of largest size. A coupling is the size of eQVzz/h, for the isotope's tabulated quadrupole moment Q (Stone, IAEA, INDC(NDS)-0833, 2021). A site's number counts its element's sites in the structure's order.", "Spin–orbit coupling is left out, which can move the gradients at and beside Ta. In our tests it moved some heavy elements' by next to nothing, and Bi's in Bi₂Se₃ by over half.", "The gradients are those of the magnetic state, whose order, uneven filling of the orbitals or slight distortion can give a site a gradient or an asymmetry that the structure's symmetry forbids. Where it makes a site's atoms differ, the largest is given. An NQR line leaves out the hyperfine field of that order, which would split it.", "The remaining notes are on the crystal's structure and ground state.", "r²SCAN puts the magnetic metals Cr, Fe and Co too low in energy beside many of their compounds, so one that has been made can seem unstable, most of all where that element is among its competing phases.", "r²SCAN can give a metal moments that are too large, or that the real one lacks, and can choose the wrong order."], "caution": "Some of these results are doubtful; see the notes after them.", "values": {"sites": {"Zr1": {"Vzz_1e21_V_per_m2": 1.83, "asymmetry": 0.0, "isotope": "91Zr", "quadrupole_coupling_size_MHz": 7.79, "highest_NQR_line_MHz": 2.34}, "Zr2": {"Vzz_1e21_V_per_m2": 0.24, "asymmetry": 0.0, "isotope": "91Zr", "quadrupole_coupling_size_MHz": 1.0, "highest_NQR_line_MHz": 0.301}, "Zr3": {"Vzz_1e21_V_per_m2": -0.88, "asymmetry": 0.0, "isotope": "91Zr", "quadrupole_coupling_size_MHz": 3.72, "highest_NQR_line_MHz": 1.12}, "Ta": {"Vzz_1e21_V_per_m2": -1.54, "asymmetry": 0.0, "isotope": "181Ta", "quadrupole_coupling_size_MHz": 118, "highest_NQR_line_MHz": 25.3}, "Co1": {"Vzz_1e21_V_per_m2": -3.68, "asymmetry": 0.0, "Vzz_axis": "along c", "isotope": "59Co", "quadrupole_coupling_size_MHz": 37.4, "highest_NQR_line_MHz": 8.01}, "Co2": {"Vzz_1e21_V_per_m2": -3.78, "asymmetry": 0.0, "Vzz_axis": "along c", "isotope": "59Co", "quadrupole_coupling_size_MHz": 38.4, "highest_NQR_line_MHz": 8.23}, "Co3": {"Vzz_1e21_V_per_m2": -3.66, "asymmetry": 0.09, "Vzz_axis": "at 36° to its shortest bond (to Co)", "isotope": "59Co", "quadrupole_coupling_size_MHz": 37.1, "highest_NQR_line_MHz": 7.95}, "Co4": {"Vzz_1e21_V_per_m2": -3.88, "asymmetry": 0.1, "Vzz_axis": "at 35° to its shortest bond (to Co)", "isotope": "59Co", "quadrupole_coupling_size_MHz": 39.4, "highest_NQR_line_MHz": 8.44}}}, "structure": {"cell": {"a": 4.877, "c": 23.876}, "sites": [["Zr", "3a", 0, 0, 0], ["Zr", "3a", 0, 0, 0.1266], ["Zr", "3a", 0, 0, 0.5047], ["Ta", "3a", 0, 0, 0.6292], ["Co", "3a", 0, 0, 0.3142], ["Co", "3a", 0, 0, 0.8145], ["Co", "9b", 0.1662, 0.8338, 0.8987], ["Co", "9b", 0.1673, 0.8327, 0.397]], "relaxed_in": "r²SCAN", "starting_structure": "a calculated one, made by putting other elements into a structure from the Materials Project or the Crystallography Open Database and relaxing it with the learned potential PET-OMat"}, "ground_state": {"method": "r²SCAN", "program": "dft", "energy_above_hull_meV_per_atom": 66, "magnetic_order": "ferromagnetic"}, "notes_on_the_results": {"notes": ["By Löwdin's projections, Co1's d orbitals hold 7.76 electrons, and dxy + dx²−y² − (dxz + dyz)/2 − dz² is −0.03, with z along the axis of Vzz; Co2's d orbitals hold 7.79 electrons, and dxy + dx²−y² − (dxz + dyz)/2 − dz² is +0.02, with z along the axis of Vzz; Co4's d orbitals hold 7.78 electrons, and dxy + dx²−y² − (dxz + dyz)/2 − dz² is 0.00, with z along the axis of Vzz. These counts move charge from anions to cations, so they compare only between sites with like neighbours, and to about 0.03 electron. A positive imbalance makes Vzz more positive, but uneven p orbitals, which aren't counted, often outweigh it.", "At Zr1, Zr2, Zr3 and Ta, a coarser mesh of k-points may change the gradient by up to a quarter, or by 0.04 × 10²¹ V/m² where it is small."]}, "run_times": {"this_property": ["r²SCAN single point with electric field gradients, 2 runs (12 atoms, spin-polarised): 72 s (500 k-points) and 1.9 min (1,323 k-points) on 16 vCPUs (AMD EPYC).", "r²SCAN single point (12 atoms, 784 k-points, spin-polarised): 87 s on 16 vCPUs (AMD EPYC).", "Together these used 73 vCPU-minutes."]}}